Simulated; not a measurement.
{"formula": "FeNi3", "space_group": "C2/m", "property": "surface energy and work function", "of": {"face": "(0 0 1)", "terminations": ["Ni, with Ni at 1.04 Å and Fe at 2.13 Å beneath it as cut", "Ni, with Fe at 1.09 Å beneath it as cut"]}, "method": {"name": "r²SCAN on a slab", "program": "dft", "known_error": "In our r²SCAN tests on four faces of Fe and Ni, work functions were 0.25 to 1.0 eV too low, and Fe's mean surface energy matched measurement; other magnets' are untested."}, "notes": ["The slab was started in the crystal's magnetic order, and no other was tried at the face.", "The surface stress is rough: in our test on one face of a metal, it went from 0.8 to 1.9 N/m with the mesh and the thickness.", "The moments are sizes, for each element's outermost atoms, however deep those lie. Each is within a sphere whose radius is about 0.4 of its atom's shortest bond, so a change in that bond at the face changes the value by that alone.", "The cut breaks 49.0 Ni–Ni (2.45 to 2.48 Å) and 19.6 Fe–Ni (2.49 Å) bonds per nm², for the two new faces together.", "The slab's two sides differ, so its energy and stress are their means, and any pair of numbers is in the order of the terminations.", "The slab is bare and stoichiometric. A learned potential (PET-OMat) chose its cut and starting positions, from which r²SCAN relaxed it, with its middle held. A reconstruction may have been missed, and no other thickness was tried.", "The remaining notes are on the crystal's structure and ground state.", "r²SCAN puts the magnetic metals Cr, Fe and Co too low in energy beside many of their compounds, so one that has been made can seem unstable, most of all where that element is among its competing phases.", "r²SCAN can give a metal moments that are too large, or that the real one lacks, and can choose the wrong order."], "values": {"mean_surface_energy_J_per_m2": 2.6, "work_function_eV": [4.55, 4.64], "mean_tensile_surface_stress_averaged_over_directions_N_per_m": 1.7, "outer_atoms_move_out_from_slab_middle_A": [{"Ni": -0.14}, {"Ni": -0.12}], "moment_within_spheres_of_topmost_atoms_μB": [{"Ni": 0.89, "Fe": 3.0}, {"Ni": 0.87, "Fe": 3.09}], "their_moment_within_spheres_in_the_crystal_μB": [{"Ni": 0.75, "Fe": 3.04}, {"Ni": 0.79, "Fe": 3.04}]}, "structure": {"cell": {"a": 8.225, "b": 2.484, "c": 4.32, "beta": 99.79}, "sites": [["Fe", "2a", 0, 0, 0], ["Ni", "2d", 0, 0.5, 0.5], ["Ni", "4i", 0.2495, 0, 0.7445]], "relaxed_in": "r²SCAN", "starting_structure": "a calculated one from the Alexandria database", "slab": {"atoms": 12, "thickness_A": 12.8, "surface_cell": {"a": 2.48, "b": 4.3, "gamma": 106.8}}}, "ground_state": {"method": "r²SCAN", "program": "dft", "energy_above_hull_meV_per_atom": 83, "magnetic_order": "ferromagnetic"}, "notes_on_the_results": {"notes": ["Another cut of this face gives 2.54 J/m².", "The remaining notes are on the crystal's structure and ground state.", "The crystal lies 83 meV per atom above another structure of this formula, a measured one (COD 9013941) in space group Pm-3m."]}, "run_times": {"this_property": ["The learned potential PET-OMat, first guess at the structure, which DFT may not use (4 atoms): 7 s on 4 vCPUs (AMD EPYC).", "The learned potential PET-OMat, screening and relaxations of candidate slabs, 4 runs (at most 96 atoms): from 15 s (1 face) to 1.7 min (13 faces) on 16 vCPUs, summing to 2.8 min.", "r²SCAN relaxation in a fixed cell, 5 runs (spin-polarised, cell with vacuum, 4 steps): from 42 s (12 atoms, 135 k-points) to 2.4 min (32 atoms, 60 k-points) on 16 vCPUs (Intel Xeon), summing to 9.1 min.", "r²SCAN single point, 10 runs (spin-polarised): from 50 s (4 atoms, 4,576 k-points) to 2.6 min (16 atoms, 220 k-points, cell with vacuum) on 16 vCPUs (Intel Xeon), summing to 16 min.", "Together these used 7.3 vCPU-hours.", "These runs were for 5 cuts of its faces together."]}}